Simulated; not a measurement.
{"formula": "Ca2ZnSb2", "space_group": "Cmc2_1", "property": "Bader charges", "method": {"name": "r²SCAN+rVV10, with Bader's analysis of the density", "program": "our DFT code", "known_error": "In our tests on over 100 crystals, our DFT code's and VASP's mean charges of an element differed by 0.01 e in the median, and by about 0.3 e at most, in perchlorates, where our DFT code's match a calculation with all the electrons."}, "notes": ["Sites are numbered by element in the order of the structure's list, and are given only where an element's atoms differ by 0.05 e or more.", "A Bader charge is not an oxidation state: in a salt it's usually smaller, and in an alloy it also counts how the atoms share the space.", "Our own script averages the atoms' charges, and gives any maximum of the density on a bond between two like atoms of a non-metal or metalloid to those atoms.", "The values leave out spin–orbit coupling.", "The remaining notes are on the crystal's structure and ground state.", "With spin–orbit coupling a gap in r²SCAN+rVV10 is usually too narrow, so it needn't be nearer the real one than the gap without."], "caution": "The crystal's structure or ground state is in some doubt; see the notes after the results.", "structure": {"cell": {"a": 4.513, "b": 16.926, "c": 7.263}, "sites": [["Ca", "4a", 0, 0.02, 0], ["Ca", "4a", 0, 0.2028, 0.3053], ["Zn", "4a", 0, 0.4088, 0.159], ["Sb", "4a", 0, 0.1689, 0.7519], ["Sb", "4a", 0, 0.4319, 0.7804]], "relaxed_in": "r²SCAN+rVV10", "starting_structure": "a calculated one from the Open Quantum Materials Database"}, "values": {"mean_charges_e": {"Ca": 1.4, "Zn": 0.17, "Sb": -1.49}, "charges_of_unlike_sites_e": {"Ca1": 1.37, "Ca2": 1.44, "Sb1": -1.46, "Sb2": -1.52}, "mean_basin_volumes_Å3": {"Ca": 15.1, "Zn": 18.3, "Sb": 45.1}}, "ground_state": {"method": "r²SCAN+rVV10", "program": "our DFT code", "energy_above_hull_meV_per_atom": 0, "magnetic_order": "none"}, "notes_on_the_results": {"notes": ["The remaining notes are on the crystal's structure and ground state.", "In r²SCAN+rVV10, a gap as narrow as this crystal's is often half the real one, or less."]}, "run_times": {"this_property": ["Our DFT code, r²SCAN+rVV10 single point with Bader charges (10 atoms, 160 k-points): 45 s on 4 vCPUs (AMD EPYC)."]}}